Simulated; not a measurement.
{"formula": "CuInO2", "space_group": "P6_3/mmc", "property": "point defect", "of": {"defect": "In on Cu's site"}, "method": {"name": "HSE06 supercell at one k-point, with the atoms held where r²SCAN left them after a search in PBEsol, and corrected for its size", "program": "VASP 6.6.1, with our DFT code for the band gap and the permittivities, and pydefect 0.10.1 for the correction"}, "notes": ["Charges from +2 to 0 were calculated, in a supercell of 72 atoms whose images lie 9.9 Å apart. There, at one mean-value k-point, away from Γ, VASP relaxed seven defect structures with PBEsol, and then, with r²SCAN, the best at each charge that the defect held. A relaxation stops, often at its first step in the second functional, once it is predicted to gain under 4 meV more in the first or 8 meV in the second, and that gain is counted. One that runs out of steps may have up to 50 meV left. The size correction (after Kumagai and Oba) uses a static permittivity of 6.7 to 9.0 by axis.", "Only the nearest neighbours are listed, so longer bonds may be left out.", "The remaining notes are on the crystal's structure and ground state.", "r²SCAN binds monovalent Cu in oxides too weakly against divalent Cu and the metal, by about 0.1 eV for each Cu atom in our test against measurement. So it makes Cu₂O unstable against CuO and Cu, though the real one is stable.", "r²SCAN puts Cu's and Ag's filled d levels too high, so such a compound's gap is typically 0.8 to 1.5 eV too narrow, and can close."], "caution": "Some of these results are doubtful; see the notes after them.", "structure": {"cell": {"a": 3.307, "c": 11.545}, "sites": [["Cu", "2c", "1/3", "2/3", 0.25], ["In", "2a", 0, 0, 0], ["O", "4f", "1/3", "2/3", 0.0916]], "relaxed_in": "r²SCAN", "starting_structure": "a calculated one from the Open Quantum Materials Database"}, "values": {"host_band_gap_eV": 1.68, "stable_charges": [2, 1, 0], "further_charges_may_be_stable": true, "transition_levels": [{"charges": "+2/+1", "above_valence_band_eV": 0.34, "below_conduction_band_eV": 1.34}, {"charges": "+1/0", "above_valence_band_eV": 1.16, "below_conduction_band_eV": 0.52}]}, "ground_state": {"method": "r²SCAN", "program": "our DFT code", "energy_above_hull_meV_per_atom": 21, "magnetic_order": "none"}, "notes_on_the_results": {"notes": ["VASP then ran HSE06 on three of the defect's structures and on the perfect cell, with the atoms held. Those are the states that were stable in r²SCAN or might become so, and the hybrid hasn't tested any other charge. The valence-band top is the perfect cell's highest level, moved by r²SCAN's step from its k-point to the true top, and the gap of 1.7 eV is HSE06's by our DFT code.", "As the Fermi level rises through the gap, the defect's charge goes from +2 to +1, then 0. (+2/+1) lies 0.34 eV above the valence-band top and 1.34 eV below the conduction-band bottom. (+1/0) lies 1.16 eV above the valence-band top and 0.52 eV below the conduction-band bottom. No negative state was found to be stable in the gap.", "Counting from the valence-band top, the study from r²SCAN's energies, in the same gap, has (+2/+1) at 0.56 eV; (+1/0) at 1.19 eV.", "At a charge of +2, it has 2 O at 2.04 Å, where Cu had 2 O at 1.83 Å, and lies 1.0 Å off the site. At a charge of +1, with one unpaired electron and 61% of the atoms' spin on two Cu and one In, it has 2 O at 2.10 Å, where Cu had 2 O at 1.83 Å, and lies 1.0 Å off the site. At a charge of 0, it has 2 O at 2.15 Å, where Cu had 2 O at 1.83 Å, and lies 1.0 Å off the site.", "No run was made at a negative charge, since the search stops where PBEsol shows no level of the defect's own for more electrons, so such a state isn't ruled out."], "on_the_method": {"known_error": "This sort of defect wasn't checked systematically, but donors' levels deeper than 0.1 eV were 0.3 eV from measured ones on average, and anion vacancies' 0.5 eV."}}, "run_times": {"this_property": ["Our DFT code, r²SCAN single point (8 atoms, 98 k-points): 5 s on 4 vCPUs (AMD EPYC).", "Our DFT code, HSE06 single point with band energies (8 atoms, 192 k-points, bands at 2 k-points): 37 s on 16 vCPUs (AMD EPYC).", "Our DFT code, r²SCAN single point with band energies (8 atoms, 243 k-points, bands at 4 k-points): 5 s on 4 vCPUs (AMD EPYC).", "Our DFT code, r²SCAN DFPT Γ-point phonons, permittivity and Born charges with their ground state (8 atoms, 300 k-points, further k-points of its own for the field's response): 36 s on 16 vCPUs (AMD EPYC).", "pydefect, finite-size charge corrections, 8 runs: 2 to 3 s each on 4 vCPUs, summing to 19 s.", "Its runs, timed or not, include those on the perfect crystal, and the semilocal search for the defect's structures."]}}